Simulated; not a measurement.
{"material": "a (110) superlattice of rutile TiO₂ and SiO₂, with 3 and 1 planes of cations in turn, stress-free", "wanted": "its permittivity, soft modes and gap, as a capacitor's dielectric", "series": ["a (110) superlattice of rutile TiO₂ and another oxide, with 3 and 1 planes of cations in turn, stress-free: that oxide changes", "a (110) superlattice of rutile TiO₂ and SiO₂, stress-free: the number of planes of each changes", "a (hkl) superlattice of rutile TiO₂ and SiO₂, with 3 and 1 planes of cations in turn, stress-free: the layers' plane changes"], "method": "Plane-wave PAW DFT in VASP 6.6.1 (a patched build, r10), at 0 K and without spin, in a neutral periodic cell, Ti₁₂Si₄O₃₂. It has a cutoff of 600 eV, mostly the GW potentials, a correction for Pulay stress, and 6 k-points, moved a quarter of a step off Γ. The learned potential PET-MAD searched for distortions from 34 shaken starts, and PBEsol relaxed its lowest 2 minima and went on from the lowest. Each functional relaxed the atoms and the lattice itself, and went on downhill wherever a vibration at Γ was unstable, alone or with a strain, whose stiffness was taken from the learned potential. So only distortions with this cell's period were tried. Force constants are by central differences: along all 141 directions in PBEsol, and along the soft and polar ones (21 in r²SCAN+rVV10 and 26 in the LDA) in the others, with PBEsol's between the rest. Optical permittivities and Born charges are by perturbation theory, which VASP doesn't have for meta-GGAs. So each permittivity that is labelled r²SCAN+rVV10 has that functional's structure and forces, but PBEsol's optical part and Born charges on that structure. For fields of 1 MV/cm, the atoms are relaxed at fixed strain under the field's forces on their zero-field Born charges, with the symmetry that the field leaves. Gaps are on a finer mesh through Γ. A hybrid's is for the r²SCAN+rVV10 structure, as PBEsol's gap there plus the hybrid's change from it on a coarse mesh. The dielectric-dependent hybrid is PBE0 with its share of exact exchange set to 1 over PBEsol's mean optical permittivity there.", "definitions": "Permittivities are relative and at fixed strain, for one domain with classical ions at 0 K, and have no part from moving walls, hopping defects or carriers. a, b and c are the conventional axes of the ideal rutile structure, as this cell deforms them. Where it shears them, values along a, b and c are along the three perpendicular directions that lie nearest to them. A mean is a third of the trace. A numerical range is for every force constant being 0.1 eV/Å² stiffer or softer, and a permittivity is given as over a value where a direction that carries a dipole is too flat to resolve. The permittivity between two fields is the change in electric displacement over the change in field, each applied to the relaxed cell. An axis's soft mode is the lowest transverse vibration that gives at least a tenth of the ions' permittivity along it, or else the one that gives most. Where several give about a tenth, a slight change in the forces can change which that is. A negative frequency is an imaginary one. A polar distortion is one that allows a polarisation which the ions on their ideal sites wouldn't, and may be only a dopant's off-centring. Shifts are from the nearest ideal sites, less the anions' mean shift. Their polarisation has no part from the electrons, and includes that of the atoms that move around a dopant or vacancy, which isn't ferroelectricity. Space groups hold within 0.012 Å, and coordinations are Hoppe's effective ones. A cell's framework is the bonds of the cations on Ti's sites, up to 1.3 times each one's mean length. The cell counts as its phase while it keeps most of the ideal framework's bonds, gains few others, and keeps roughly its shape, so it may be tilted, distorted, or rebuilt around a dopant.", "known_errors": ["Against measurements, where the first method is judged by marks that were set beforehand. In these checks alone, a cell with any polar distortion counts as having a 1/ε of 0, since none of the measured crystals is ferroelectric.", "1/ε of rutile, anatase, SnO₂ and GeO₂ at room temperature, in r²SCAN+rVV10, PBEsol and the LDA: 7 values are off by a mean 27%, 31% and 21%, or with signs −23%, −31% and −19% (mark 20%). That misses.", "1/ε of rutile, titanates and BaZrO₃ under 50 K, in r²SCAN+rVV10, PBEsol and the LDA: 6 values are off by a mean 32%, 49% and 31%, or with signs −27%, −49% and −2.7% (mark 20%). That misses.", "1/ε between undoped oxides or their axes, in r²SCAN+rVV10, PBEsol and the LDA: 20 changes are off by 23%, 24% and 26% of their mean size (mark 50%); the sign is right in 20, 20 and 20 of 20 (mark 80%). That passes. Scored again afterwards, with each polar cell's own permittivity: 20 changes are off by 24%, 26% and 26% of their mean size; the sign is right in 20, 19 and 20 of 20.", "SrTiO₃'s permittivity between ±1 MV/cm at room temperature, from a fit that is probably extrapolated, and which of two directions in rutile a field lowers more, in r²SCAN+rVV10, PBEsol and the LDA: 1 value is off by 39%, 54% and 17%, or with signs 39%, 54% and 17% (mark 30%); the sign is right in 1, 1 and 1 of 1 (mark 100%). That misses.", "Undoped oxides' soft modes at room temperature, in r²SCAN+rVV10, PBEsol and the LDA: 11 values are off by a mean 17%, 27% and 15%, or with signs −14%, −27% and −9% (mark 15%). That misses.", "Undoped oxides' lattice constants at room temperature, in r²SCAN+rVV10, PBEsol and the LDA: 12 values are off by a mean 0.2%, 0.3% and 1.2%, or with signs −0.2%, −0.3% and −1.2% (mark 0.5%). That passes.", "Undoped oxides' optical permittivity, which for the first method is PBEsol's on its structure, in r²SCAN+rVV10, PBEsol and the LDA: 7 values are off by a mean 15%, 16% and 15%, or with signs 15%, 16% and 15% (mark 10%). That misses.", "Undoped oxides' gaps, mostly optical ones, in HSE06, the dielectric-dependent hybrid, r²SCAN+rVV10, PBEsol and the LDA: 18 values are off by a mean 8%, 6%, 29%, 42% and 40%, or with signs −2.6%, 3.0%, −29%, −42% and −40% (mark 10%); 11 changes are off by 38%, 20%, 38%, 48% and 43% of their mean size (mark 50%); the sign is right in 10, 11, 10, 9 and 10 of 11 (mark 80%). That passes.", "No superlattice has a check against measurements.", "Undoped rutile TiO₂ is much too soft here. Its permittivity in r²SCAN+rVV10 is about 270 along a and 440 along c, against a measured 90 and 167 at room temperature, and 115 and 251 at 4 K (Samara and Peercy). So it probably turns polar too readily with strain or dopants. In PBEsol even the stress-free crystal distorts, by its vibration at (½, ½, ¼), which the real one doesn't.", "A ferroelectric cell's permittivity is that of one frozen domain. So a dopant or strain that makes it more polar can lower it here, and yet raise it at room temperature, by bringing the Curie point nearer. No such permittivity has a check against measurements.", "A finer k-mesh moved a soft mode's force constant by up to 0.1 eV/Å² in rutile, anatase and SrTiO₃, which is about 3% of a permittivity of 100, and 30% of one of 1,000. Equivalent axes can differ by as much. Four cases were repeated whole on finer meshes, which moved their gaps by under 1%.", "In the first 63 repeats in Quantum ESPRESSO, with other potentials, PBEsol's 1/ε differed by a median 3%. Soft crystals differed more: KTaO₃'s permittivity was about 330 here and 2,500 there, and BaO's 109 and 75.", "The learned potential slightly favours polar forms. Of the first 135 cells that were searched again from another seed, two ended lower, by 1 and 4 meV per formula unit. "], "static_permittivity_normal_to_the_layers": {"r²SCAN+rVV10": 43.4}, "principal_static_permittivities": {"r²SCAN+rVV10": [43.4, 69.3, 186]}, "normal to the layers": {"static_permittivity's_numerical_range": {"r²SCAN+rVV10": [42.9, 44.0]}, "permittivity_between_fields_of_±1_MV_per_cm": {"r²SCAN+rVV10": 43.2}, "polarisation_gained_in_each_field_uC_per_cm2": {"r²SCAN+rVV10": [3.74, 3.74]}, "energy_stored_in_each_field_J_per_cm3": {"r²SCAN+rVV10": [1.86, 1.86]}}, "its_share_of_the_ions'_permittivity": {"r²SCAN+rVV10": [0.13, 0.13, 0.41]}, "gap_eV": {"r²SCAN+rVV10": 1.67, "HSE06": 2.9, "dielectric-dependent hybrid": 2.68}, "dielectric-dependent_hybrid's_share_of_exact_exchange": 0.148, "space_group": {"r²SCAN+rVV10": "Pmma", "PBEsol": "Pmma", "LDA": "Pmmm"}, "a_b_c_A": {"r²SCAN+rVV10": [4.529, 4.529, 2.864]}, "angles_deg": {"r²SCAN+rVV10": [90.0, 90.0, 90.6]}, "volume_per_formula_unit_A3": {"r²SCAN+rVV10": 29.38}, "what_explains_them_in_r²SCAN+rVV10": {"by_element": {"Ti": {"shortest_bond_A": 1.91, "coordination": 6.0, "largest_shift_A": 0.1}, "Si": {"shortest_bond_A": 1.756, "coordination": 5.4, "largest_shift_A": 0.18}, "O": {"largest_shift_A": 0.16}}, "framework's_bonds": {"ideal": 96, "lost": 0, "new": 0}, "valence_edge": {"elements'_shares": {"O": 0.98}}, "conduction_edge": {"elements'_shares": {"Ti": 0.92, "O": 0.06}}}, "changes": {"from": "rutile TiO₂, stress-free", "the gap, in eV": {"r²SCAN+rVV10": -0.54, "HSE06": -0.5, "dielectric-dependent hybrid": -0.32, "methods_agree_on_the_sign": "yes"}}, "r²SCAN+rVV10_structure": {"cell_A": [[0.0, 0.0, 5.729], [4.554, -4.554, 0.0], [9.008, 9.008, 0.0]], "fractional_positions": {"Ti": "0.2500 0.5008 0.9923; 0.7500 0.4992 0.9923; 0.0000 0.0000 0.9938; 0.2500 0.0000 0.2500; 0.5000 0.0000 0.9938; 0.7500 0.0000 0.2500; 0.0000 0.5000 0.2500; 0.2500 0.5008 0.5077; 0.5000 0.5000 0.2500; 0.7500 0.4992 0.5077; 0.0000 0.0000 0.5062; 0.5000 0.0000 0.5062", "Si": "0.2500 0.0277 0.7500; 0.7500 0.9723 0.7500; 0.0000 0.5000 0.7500; 0.5000 0.5000 0.7500", "O": "0.0000 0.5000 0.0931; 0.2500 0.1964 0.9926; 0.2500 0.8035 0.9941; 0.5000 0.5000 0.0931; 0.7500 0.1965 0.9941; 0.7500 0.8036 0.9926; 0.0000 0.0000 0.1493; 0.0000 0.0000 0.3507; 0.2500 0.3037 0.2500; 0.5000 0.0000 0.1493; 0.5000 0.0000 0.3507; 0.7500 0.3038 0.2500; 0.2500 0.6962 0.2500; 0.7500 0.6963 0.2500; 0.0000 0.5000 0.4069; 0.0000 0.5000 0.6100; 0.2500 0.1964 0.5074; 0.2500 0.8035 0.5059; 0.5000 0.5000 0.4069; 0.5000 0.5000 0.6100; 0.7500 0.1965 0.5059; 0.7500 0.8036 0.5074; 0.0000 0.0000 0.6621; 0.0000 0.0000 0.8379; 0.2500 0.3003 0.7500; 0.5000 0.0000 0.6621; 0.5000 0.0000 0.8379; 0.7500 0.3289 0.7500; 0.2500 0.6711 0.7500; 0.7500 0.6997 0.7500; 0.0000 0.5000 0.8900; 0.5000 0.5000 0.8900"}}, "notes_on_the_results": {"doubts": ["The functionals end in different space groups, which adds to their differences."]}, "run_times": ["a search with the learned potential PET-MAD (48 atoms): 208 s on 16 vCPUs (AMD EPYC).", "PBEsol relaxation in VASP, 3 runs (48 atoms): 265 to 387 s each on 32 vCPUs (AMD EPYC, Intel Xeon).", "PBEsol forces on displaced atoms in VASP, 4 runs (48 atoms): 1,262 to 1,815 s each on 32 vCPUs (AMD EPYC, Intel Xeon).", "r²SCAN+rVV10 relaxation in VASP (48 atoms): 1,294 s on 32 vCPUs (AMD EPYC).", "PBEsol permittivity and Born charges by perturbation theory in VASP, 2 runs (48 atoms): 1,247 to 1,827 s each on 32 vCPUs (AMD EPYC).", "r²SCAN+rVV10 forces on displaced atoms in VASP, 3 runs (48 atoms): 882 to 1,163 s each on 32 vCPUs (AMD EPYC, Intel Xeon).", "r²SCAN+rVV10 relaxation under constant forces in VASP (48 atoms): 1,692 s on 32 vCPUs (AMD EPYC).", "r²SCAN+rVV10 levels on a fine mesh in VASP (48 atoms): 414 s on 32 vCPUs (Intel Xeon).", "PBEsol relaxation under constant forces in VASP (48 atoms): 351 s on 32 vCPUs (AMD EPYC).", "PBEsol levels on a fine mesh in VASP, 2 runs (48 atoms): 293 to 433 s each on 32 vCPUs (AMD EPYC, Intel Xeon).", "LDA relaxation in VASP (48 atoms): 924 s on 32 vCPUs (AMD EPYC).", "LDA forces on displaced atoms in VASP, 3 runs (48 atoms): 342 to 1,026 s each on 32 vCPUs (AMD EPYC).", "LDA permittivity and Born charges by perturbation theory in VASP (48 atoms): 1,305 s on 32 vCPUs (AMD EPYC).", "LDA relaxation under constant forces in VASP (48 atoms): 297 s on 32 vCPUs (AMD EPYC).", "LDA levels on a fine mesh in VASP (48 atoms): 321 s on 32 vCPUs (AMD EPYC).", "HSE06 single point in VASP (48 atoms): 865 s on 32 vCPUs (AMD EPYC).", "dielectric-dependent hybrid single point in VASP (48 atoms): 866 s on 32 vCPUs (AMD EPYC)."]}